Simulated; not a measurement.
{"formula": "Se2O5", "space_group": "P2_1/c", "property": "large polarons", "method": {"name": "r²SCAN+rVV10, by Fröhlich's model and Feynman's solution of it, from the band masses, the Born charges and the vibrations at Γ, with the response to a field in r²SCAN", "program": "dft", "known_error": "In our tests on six simple semiconductors and halides, the electrons' coupling lay within 20% of the value that follows from measurements in five (listed by Devreese, arXiv:cond-mat/0004497) and was half of it in CuCl (whose measured phonon we took from memory), and holes, edges of d or f bands and compounds of Pb, Bi or Po weren't tested."}, "notes": ["Spin–orbit coupling is left out. Where the edge is made of the p, d or f levels of Se, it can change a mass severalfold, and the other values change with the mass.", "Masses are in electron masses, at the polar phonons' energy from each band edge, and α is the Fröhlich coupling. The model leaves out short-range forces, which can trap a carrier whatever its α.", "Here k is in the reciprocal vectors of the cell that is given.", "The remaining notes are on the crystal's structure and ground state.", "The gap in r²SCAN+rVV10 is typically 20 to 30% too narrow, by our tests."], "caution": "Some of these results are doubtful; see the notes after them.", "structure": {"cell": {"a": 4.495, "b": 6.957, "c": 13.589, "beta": 92.35}, "sites": [["Se", "4e", 0.0015, 0.2033, 0.1291], ["Se", "4e", 0.1482, 0.2483, 0.8618], ["O", "4e", 0.2082, 0.6098, 0.8776], ["O", "4e", 0.2073, 0.1541, 0.0384], ["O", "4e", 0.2063, 0.7566, 0.6408], ["O", "4e", 0.2331, 0.5167, 0.3446], ["O", "4e", 0.2475, 0.2103, 0.2294]], "relaxed_in": "r²SCAN+rVV10", "starting_structure": "a measured one from the Crystallography Open Database"}, "values": {"electron_frohlich_coupling": 4.27, "electron_polaron_binding_meV": 248, "electron_polaron_mass_m_e": null, "hole_frohlich_coupling": 4.5, "hole_polaron_binding_meV": 265, "hole_polaron_mass_m_e": 8.5, "mean_longitudinal_polar_phonon_meV": 56}, "ground_state": {"method": "r²SCAN+rVV10", "program": "dft", "energy_above_hull_meV_per_atom": 81, "magnetic_order": "none"}, "notes_on_the_results": {"notes": ["ε∞ is 3.40 and ε₀ is 9.58, and 1/ε∞ − 1/ε₀, as a mean over directions, is 0.177. The longitudinal polar modes that screen most lie between 32 and 115 meV. One mean stands for them only roughly.", "Electrons, at a point near k = (0.49, 0.4, 0): the conductivity mass is 1.4, and α uses ⟨√m⟩² = 2.2. Summed over the polar modes, α is 4.27, and with a mean phonon of 55 meV the length √(ħ/2mω) is 5.6 Å. The polaron is bound by 248 meV, and its mass is 9.3. With the band's anisotropy, the coupling is taken to add to the polaron's mass as α = 5.91 would in a round band. By direction and band, the masses run from about 0.76 to 7.6 or more, so one mass stands for them only roughly. The polaron's mass counts as no value, since at so strong a coupling it rises steeply with any error in α, and the carrier may trap itself.", "Holes, at a point near k = (0.47, 0.46, 0): the conductivity mass is 2.3, and α uses ⟨√m⟩² = 2.5, over 2 bands. Summed over the polar modes, α is 4.50, and with a mean phonon of 55 meV the length √(ħ/2mω) is 5.3 Å. The polaron is bound by 265 meV, and its mass is 8.5. The bands' mixing, which is left out, would make the polaron heavier. By direction and band, the masses run from about 1.0 to 3.9 or more, so one mass stands for them only roughly. So heavy a carrier, with so short a length, may really be a small polaron, which this model doesn't describe.", "The lowest vibration at Γ, at 20 cm⁻¹, is too near zero to tell whether the crystal would distort.", "The remaining notes are on the crystal's structure and ground state.", "Learned potentials relaxed some other structures of this formula and put them higher, and DFT didn't calculate them, so one may still be lower."]}, "run_times": {"this_property": ["r²SCAN+rVV10 finite-difference Γ-point phonons with their ground state (28 atoms, 24 k-points): 15 min on 16 vCPUs (AMD EPYC).", "r²SCAN DFPT permittivity and Born charges with their ground state (28 atoms, 24 k-points, 240-point k-mesh for the field's response in a reduced basis): 3.3 min on 16 vCPUs (AMD EPYC).", "r²SCAN+rVV10 single point with band energies, 2 runs (28 atoms, 24 k-points, bands at 393 k-points): 60 s to 2.4 min each on 16 vCPUs (AMD EPYC).", "r²SCAN+rVV10 single point with band energies, 2 runs (28 atoms, 24 k-points, bands at 1 k-point): 28 to 33 s each on 4 vCPUs (Intel Xeon).", "Together these used 5.9 vCPU-hours."]}}